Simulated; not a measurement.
{"defect": "a vacancy of N", "place": "6.3 Å into the GaN from interface 2, GaN(1-100) under Si₃N₄", "stack": "Si₃N₄ on GaN(1-100)", "series": ["the N vacancy in a stack of Si₃N₄ on GaN(1-100), by its depth at interface 2, GaN(1-100) under Si₃N₄"], "model": "The clean cell has 298 atoms and is 12.7 × 10.4 Å in the plane. It repeats 13 Å of GaN and 11 Å of amorphous Si₃N₄, with no vacuum. In the plane the GaN has r²SCAN's lattice constant (a = 3.184 Å). The film is one small, fully bonded network of about 2.8 g/cm³, which stands in for the glass. 10% of its atoms are H, which its band edges and permittivity leave out. Each face has seven Ga–N and seven N–Si bonds to the film. In r²SCAN the highest filled level, which lies mostly on N in the film, is 0.8 eV over the channel's valence edge. One H bridges Ga and Si. The cell is one of 48 networks that were annealed by switching bonds under a model of springs, with 18 H atoms on chosen sorts of site. The learned potential PET-MAD relaxed the lowest, and r²SCAN chose among eight for a low energy, a clean gap, a small field in the channel and a usual density. The cell was aged until 47 anneals and pushes with PET-MAD proposed nothing that r²SCAN put 0.01 eV lower. r²SCAN then relaxed its atoms and its period. A real interface has many local structures, and this is only one.", "method": "Plane-wave PAW DFT in our DFT code, with waves that fade out about a cutoff of 510 eV and end at 561, the one k-point (¼, ¼, ¼) and 0.01 eV of Gaussian smearing. The meta-GGA r²SCAN and the screened hybrid HSE06 each relaxed all the atoms, at a fixed lattice. The learned potential PET-MAD, which knows no charge, relaxed 86 starts near this site and proposed 28 forms. Rough neutral single points, and then the relaxed states' orbitals, suggested which charges could be stable with the Fermi level between about 0.0 and 3.5 eV on HSE06's scale below. No charge past ±4 was tried, nor past ±2 in a cell that differs from the clean one only by an O atom or an added H. r²SCAN relaxed the likeliest forms, and some that were built by rule, with the charge +3, +2, +1, 0, −1, −2, −3 or −4. In each charge that it held, it also relaxed any new form among the lowest two that another learned potential found from those forms and 32 or more distortions. That search had two rounds, whose starts and forms are counted together, repeats included. The second had more and other distortions, and handed up to twice as many forms to r²SCAN. HSE06 relaxed the lowest of them and further starts, with the charge +2, +1, 0, −1 or −2. Each charge's lowest state was then solved again, in every functional, with a free spin and a search for lower electronic states. A charge counts only if it stays at the defect. Its periodic images are removed by this study's own solution of Komsa and Pasquarello's model, with a Gaussian charge and a fitted dipole between layers of calculated permittivity, lined up at the far atoms. As a check, HSE06 relaxed each state again in a cell of twice the area, without that search. A layer's band edges are calculated apart, in the same functional on a k-mesh, and lined up by the potential at its inner atoms. They are the bulk material's, and lack a thin layer's confinement, though a monolayer's are those of the lone sheet. A crystal's have r²SCAN's shift from spin–orbit coupling, which nothing else has, and a glass's lie in the tails of its bands. No energy has vibrations or temperature.", "known_errors": "Against 10 measured levels of dangling bonds at Si and SiC under SiO₂, HSE06 was 0.58 eV off on average (28% of the gap). That failed our check, as it did no better between like cases than predicting no change. On Si its +1/0 levels were on average 0.31 eV too low (28%), and its 0/−1 levels 0.13 eV too high (12%). On SiC those of a C adatom over a second-layer C, which may not be the measured centre, were 2.01 eV too high (62%). On the hollow site, which was tried afterwards, its +1/0 level was 0.43 eV too low (13%), and its 0/−1 level 0.92 eV too high (28%). Against 46 measured levels of main-group defects in bulk crystals, placed in the middle of such stacks' channels, HSE06 gave a value for 43, and was 0.13 eV off on average (7% of the gap). That missed our marks, but beat predicting no change between like cases. Against 24 measured levels of transition metals placed likewise, HSE06 was 0.18 eV off on average (13% of the gap). That passed our check. Against 9 measured levels in insulators, which are less surely assigned, HSE06 gave a value for 7, and was 0.54 eV off on average (8% of the insulator's calculated gap), mostly too low. That missed our marks, but beat predicting no change between like cases. Against 36 measured valence offsets at insulators, HSE06 was 0.73 eV off on average (36% of their size), mostly too low. That missed our marks, but beat predicting no change between like cases. HSE06's isotropic hyperfine couplings were a median of 22% from 9 measured ones. That missed our marks, but beat predicting no change between like cases. At the nitride's K centre (a dangling bond on Si with three N behind it), HSE06 had the neutral's spin on that Si, as measured, at 6 of 6 sites, and the measured negative U at 2 of 6 sites (with no value at 1). The mean of its two levels was 1.22 eV too low (27% of the gap). This is no independent check. A 4×4 k-mesh moved r²SCAN's formation energies of seven defects by up to 0.03 eV (about 1%) in a stack on Si that is 12 Å wide, and a Si vacancy's by 0.18 eV (about 5%) in one of 11 Å. The search for forms had one round unless the method says two, and it can miss a lower one, above all in a glass. After one round, a harder search put some charge over 0.1 eV lower in r²SCAN in 18 of 70 random defects, by 0.55 eV on average (19% of those formation energies) and up to 1.3. After two, a third round did so in 8 of 50 others, by 0.47 eV on average (23% of those formation energies) and up to 1.0. A state with fewer than two unpaired electrons had our DFT code's light search for lower electronic states, and its standard one lowered none of 180 such states. In 139 defects, VASP's r²SCAN levels on the same structures differed by 0.02 eV on average (0.8% of the first layer's HSE06 gap).", "notes": ["In HSE06 the valence band of amorphous Si₃N₄ reaches into the gap of GaN, to 0.96 eV, so a level or a Fermi level under that lies in that band."], "conventions": "Edges, levels and orbitals count from each functional's own valence edge of GaN, where that layer comes nearest to the defect. A formation energy has the Fermi level there, and exchanges atoms with N₂ molecules. Atoms keep their numbers in the clean stack. The near atoms' places count from the defect's centre, with z across the layers. Each is at its periodic image nearest that, so a bond may cross the cell's edge. An IAO charge is an atom's charge in our DFT code's intrinsic atomic orbitals. A distortion includes any shift of whole layers against each other, which so small a cell can exaggerate.", "the_site_in_the_clean_stack_in_HSE06": {"atoms": [{"atom": "N68", "bonds_angstrom": ["Ga 1.947", "Ga 1.947", "Ga 1.952", "Ga 1.955"], "bond_angles_degrees": [108.7, 108.7, 108.8, 109.6, 109.9, 111.2], "iao_charge": -0.85}], "distances_between_its_neighbours_angstrom": [3.17, 3.17, 3.17, 3.19, 3.19, 3.22]}, "band_edges_eV": {"HSE06": {"GaN": {"valence": 0.0, "conduction": 3.21}, "amorphous Si₃N₄": {"valence": 0.96, "conduction": 5.4}}, "HISS": {"GaN": {"valence": 0.0, "conduction": 4.06}, "amorphous Si₃N₄": {"valence": 0.9, "conduction": 6.17}}, "TASK": {"GaN": {"valence": 0.0, "conduction": 3.11}, "amorphous Si₃N₄": {"valence": 1.03, "conduction": 5.54}}, "r²SCAN": {"GaN": {"valence": 0.0, "conduction": 2.36}, "amorphous Si₃N₄": {"valence": 1.01, "conduction": 4.56}}, "G₀W₀ from HSE06, in the bulk crystal, on HSE06's scale, with no like correction to the defect's levels": {"known_error": "G₀W₀'s edges aren't shown to be better than the hybrids'. It has no vertex terms or vibrations, its gap of Si is 1.41 eV, or 26% over the 1.12 measured at room temperature, and a start from r²SCAN made seven crystals' gaps 6 to 15% narrower.", "GaN": {"valence": -0.8, "conduction": 3.11}}}, "lowest held charges as the Fermi level rises through the gap of GaN": {"HSE06": ["+1", "0", "−1"], "HISS": ["+1", "0", "−1"], "TASK": ["+1", "0", "−1"], "r²SCAN": ["+1", "0"]}, "charge_transition_levels": [{"charges": "+1/0", "eV": {"HSE06": 3.02, "HISS": 3.51, "TASK": 2.59, "r²SCAN": 2.35}, "against GaN": {"in the gap": ["HSE06", "HISS", "TASK", "r²SCAN"]}, "in_HSE06": {"both_charges_can_be_the_lowest": true, "mass_weighted_distortion_angstrom_root_u": 3.2, "from the edges of GaN, eV": {"over_valence": 3.02, "under_conduction": 0.2}, "from the edges of amorphous Si₃N₄, eV": {"over_valence": 2.06, "under_conduction": 2.39}, "at the fixed atoms of charge +1": {"vertical_level_eV": 3.7, "relaxation_energy_eV": 0.68}, "at the fixed atoms of charge 0": {"vertical_level_eV": 2.21, "relaxation_energy_eV": 0.81}, "eV in a cell of twice the area": 3.02}}, {"charges": "0/−1", "eV": {"HSE06": 3.11, "HISS": 3.6, "TASK": 2.67, "r²SCAN": 2.53}, "against GaN": {"in the gap": ["HSE06", "HISS", "TASK"], "over the conduction edge": ["r²SCAN"]}, "in_HSE06": {"both_charges_can_be_the_lowest": true, "mass_weighted_distortion_angstrom_root_u": 2.9, "from the edges of GaN, eV": {"over_valence": 3.11, "under_conduction": 0.1}, "from the edges of amorphous Si₃N₄, eV": {"over_valence": 2.15, "under_conduction": 2.29}, "at the fixed atoms of charge 0": {"vertical_level_eV": 3.82, "relaxation_energy_eV": 0.71}, "at the fixed atoms of charge −1": {"vertical_level_eV": 2.35, "relaxation_energy_eV": 0.76}, "eV in a cell of twice the area": 3.1}}], "U = E(q+1) + E(q−1) − 2E(q), in eV, by q": {"0": {"HSE06": 0.09, "HISS": 0.08, "TASK": 0.08, "r²SCAN": 0.18}}, "charge_states": [{"charge": "+1", "formation_energy_eV": {"HSE06": 1.1, "HISS": 1.12, "r²SCAN": 1.85}, "in_HSE06": {"net_spin_moment_mu_B": 0, "atoms": [{"atom": "Ga57", "bonds_angstrom": {"N43": 1.93, "N36": 1.935, "N59": 1.937}, "bond_angles_degrees": [109.2, 111.1, 111.2], "iao_charge": 0.7, "iao_charge_in_the_clean_stack": 0.86}, {"atom": "Ga86", "bonds_angstrom": {"N103": 1.93, "N67": 1.937, "N88": 1.938}, "bond_angles_degrees": [108.8, 109.9, 112.3], "iao_charge": 0.69, "iao_charge_in_the_clean_stack": 0.85}, {"atom": "Ga66", "bonds_angstrom": {"N91": 1.93, "N84": 1.931, "N55": 1.934}, "bond_angles_degrees": [110.3, 111.5, 111.7], "iao_charge": 0.7, "iao_charge_in_the_clean_stack": 0.85}, {"atom": "Ga93", "bonds_angstrom": {"N104": 1.912, "N75": 1.923, "N95": 1.93}, "bond_angles_degrees": [110.2, 111.6, 112.2], "iao_charge": 0.72, "iao_charge_in_the_clean_stack": 0.86}], "distances_across_the_defect_angstrom": {"Ga57–Ga66": 3.2, "Ga57–Ga86": 3.22, "Ga86–Ga66": 3.22, "Ga86–Ga93": 3.24, "Ga66–Ga93": 3.25, "Ga57–Ga93": 3.3}, "largest_move_of_a_host_atom_angstrom": {"within 5 Å": 0.07, "beyond": 0.05}, "localised_orbitals": [{"eV": 3.5, "spin": "both", "filling": 0.0, "share_on_the_near_atoms": 0.59, "largest_shares": {"Ga93": 0.16, "Ga66": 0.11, "Ga57": 0.05, "Ga86": 0.04}}, {"eV": 3.63, "spin": "both", "filling": 0.0, "share_on_the_near_atoms": 0.68, "largest_shares": {"Ga57": 0.2, "Ga66": 0.1, "Ga93": 0.07, "Ga86": 0.05}}, {"eV": 3.7, "spin": "both", "filling": 0.0, "share_on_the_near_atoms": 0.7, "largest_shares": {"Ga86": 0.23, "Ga66": 0.08, "Ga57": 0.07, "Ga93": 0.07}}], "included_correction_for_periodic_images_eV": 0.11, "near_atoms_angstrom": {"Ga86": [-1.6, 0.64, 0.94], "Ga66": [0.02, -1.97, -0.02], "Ga57": [-0.03, 0.64, -1.87], "Ga93": [1.64, 0.66, 0.99], "N59": [-0.03, 2.57, -1.76], "N84": [-1.57, -2.56, 0.91], "N91": [1.6, -2.55, 0.93], "N67": [-3.15, -0.01, -0.02], "N75": [3.16, 0.0, 0.02], "N43": [1.57, -0.01, -2.74], "N103": [-1.55, 0.01, 2.76], "N55": [0.04, -2.57, -1.86], "N88": [-1.59, 2.58, 0.94], "N95": [1.57, 2.59, 0.97], "N104": [1.59, 0.02, 2.78], "N36": [-1.58, -0.01, -2.82], "Ga70": [-0.01, 3.25, 0.05]}}, "change of HSE06's formation energy in a cell of twice the area, eV": -0.01}, {"charge": "0", "formation_energy_eV": {"HSE06": 4.12, "HISS": 4.64, "r²SCAN": 4.2}, "in_HSE06": {"net_spin_moment_mu_B": 1, "atoms": [{"atom": "Ga57", "bonds_angstrom": {"N43": 1.955, "N36": 1.963, "N59": 2.004}, "bond_angles_degrees": [106.4, 106.6, 108.9], "iao_charge": 0.61, "iao_charge_in_the_clean_stack": 0.86}, {"atom": "Ga86", "bonds_angstrom": {"N103": 1.95, "N88": 1.955, "N67": 2.01}, "bond_angles_degrees": [105.3, 107.8, 109.8], "iao_charge": 0.63, "iao_charge_in_the_clean_stack": 0.85}, {"atom": "Ga66", "bonds_angstrom": {"N55": 1.962, "N84": 1.974, "N91": 1.978}, "bond_angles_degrees": [103.8, 110.2, 111.1], "iao_charge": 0.62, "iao_charge_in_the_clean_stack": 0.85}, {"atom": "Ga93", "bonds_angstrom": {"N104": 1.938, "N95": 1.952, "N75": 1.996}, "bond_angles_degrees": [106.8, 107.2, 110.8], "iao_charge": 0.63, "iao_charge_in_the_clean_stack": 0.86}], "distances_across_the_defect_angstrom": {"Ga57–Ga66": 2.91, "Ga86–Ga93": 2.95, "Ga57–Ga86": 3.13, "Ga86–Ga66": 3.15, "Ga66–Ga93": 3.19, "Ga57–Ga93": 3.22}, "largest_move_of_a_host_atom_angstrom": {"within 5 Å": 0.15, "beyond": 0.04}, "hirshfeld_spins": {"Ga93": 0.16, "Ga66": 0.14, "Ga57": 0.13, "Ga86": 0.13}, "hyperfine_couplings_MHz": [{"atom": "Ga93", "isotope": "Ga-69", "isotropic": 859.3, "principal_values": [818.4, 821.5, 938.2]}, {"atom": "Ga57", "isotope": "Ga-69", "isotropic": 736.3, "principal_values": [704.4, 705.6, 799.1]}, {"atom": "Ga66", "isotope": "Ga-69", "isotropic": 728.7, "principal_values": [695.5, 700.0, 790.6]}, {"atom": "Ga86", "isotope": "Ga-69", "isotropic": 592.2, "principal_values": [561.2, 561.7, 653.8]}], "localised_orbitals": [{"eV": 0.06, "spin": "down", "filling": 1.0, "share_on_the_near_atoms": 0.42, "largest_shares": {"Ga57": 0.06, "Ga86": 0.06, "Ga66": 0.06, "Ga93": 0.05}}, {"eV": 2.44, "spin": "up", "filling": 1.0, "share_on_the_near_atoms": 0.84, "largest_shares": {"Ga93": 0.15, "Ga66": 0.13, "Ga57": 0.13, "Ga86": 0.13}}, {"eV": 3.66, "spin": "down", "filling": 0.0, "share_on_the_near_atoms": 0.74, "largest_shares": {"Ga93": 0.14, "Ga66": 0.12, "Ga86": 0.11, "Ga57": 0.11}}, {"eV": 4.11, "spin": "up", "filling": 0.0, "share_on_the_near_atoms": 0.69, "largest_shares": {"Ga86": 0.12, "Ga66": 0.11, "Ga57": 0.11, "Ga93": 0.09}}, {"eV": 4.23, "spin": "down", "filling": 0.0, "share_on_the_near_atoms": 0.66, "largest_shares": {"Ga86": 0.12, "Ga66": 0.11, "Ga57": 0.1, "Ga93": 0.09}}], "included_correction_for_periodic_images_eV": 0.0, "near_atoms_angstrom": {"Ga57": [-0.03, 0.49, -1.81], "Ga86": [-1.46, 0.67, 0.98], "Ga66": [0.01, -1.89, -0.13], "Ga93": [1.49, 0.69, 1.02], "N59": [-0.03, 2.49, -1.74], "N67": [-3.09, 0.01, 0.0], "N75": [3.1, 0.02, 0.05], "N91": [1.56, -2.53, 0.91], "N84": [-1.55, -2.55, 0.89], "N43": [1.58, -0.04, -2.77], "N103": [-1.56, 0.02, 2.81], "N88": [-1.6, 2.62, 0.96], "Ga70": [0.0, 3.23, 0.05], "N95": [1.59, 2.64, 0.99], "N104": [1.6, 0.03, 2.84], "N36": [-1.6, -0.04, -2.86], "N55": [0.04, -2.65, -1.94]}}, "change of HSE06's formation energy in a cell of twice the area, eV": -0.01, "higher_forms_without_the_electronic_search": {"r²SCAN": [{"eV_higher": 0.07, "net_spin_moment_mu_B": 1}, {"eV_higher": 0.17, "net_spin_moment_mu_B": 1}]}}, {"charge": "−1", "formation_energy_eV": {"HSE06": 7.22, "HISS": 8.23, "r²SCAN": 6.73}, "in_HSE06": {"net_spin_moment_mu_B": 0, "atoms": [{"atom": "Ga57", "bonds_angstrom": {"N43": 1.98, "N36": 1.99, "N59": 2.084, "Ga66": 2.655}, "bond_angles_degrees": [97.1, 99.9, 102.4, 102.5, 108.4, 143.6], "iao_charge": 0.54, "iao_charge_in_the_clean_stack": 0.86}, {"atom": "Ga86", "bonds_angstrom": {"N103": 1.974, "N88": 1.976, "N67": 2.114, "Ga93": 2.669}, "bond_angles_degrees": [97.0, 98.4, 100.5, 103.2, 110.4, 145.3], "iao_charge": 0.54, "iao_charge_in_the_clean_stack": 0.85}, {"atom": "Ga66", "bonds_angstrom": {"N55": 1.994, "N84": 2.022, "N91": 2.029, "Ga57": 2.655}, "bond_angles_degrees": [81.7, 98.4, 108.9, 110.3, 126.6, 127.7], "iao_charge": 0.54, "iao_charge_in_the_clean_stack": 0.85}, {"atom": "Ga93", "bonds_angstrom": {"N104": 1.963, "N95": 1.974, "N75": 2.088, "Ga86": 2.669}, "bond_angles_degrees": [97.5, 98.1, 102.2, 102.7, 110.8, 144.0], "iao_charge": 0.55, "iao_charge_in_the_clean_stack": 0.86}], "distances_across_the_defect_angstrom": {"Ga57–Ga66": 2.65, "Ga86–Ga93": 2.67, "Ga57–Ga86": 3.11, "Ga86–Ga66": 3.13, "Ga66–Ga93": 3.15, "Ga57–Ga93": 3.17}, "new_bonds_angstrom": {"Ga57–Ga66": 2.65, "Ga86–Ga93": 2.67}, "largest_move_of_a_host_atom_angstrom": {"within 5 Å": 0.3, "beyond": 0.09}, "localised_orbitals": [{"eV": 0.12, "spin": "both", "filling": 1.0, "share_on_the_near_atoms": 0.48, "largest_shares": {"Ga57": 0.06, "Ga66": 0.06, "Ga86": 0.06, "Ga93": 0.05}}, {"eV": 2.57, "spin": "both", "filling": 1.0, "share_on_the_near_atoms": 0.85, "largest_shares": {"Ga93": 0.14, "Ga86": 0.13, "Ga66": 0.13, "Ga57": 0.13}}, {"eV": 4.67, "spin": "both", "filling": 0.0, "share_on_the_near_atoms": 0.52, "largest_shares": {"Ga57": 0.08, "Ga66": 0.08, "Ga86": 0.08, "Ga93": 0.06}}, {"eV": 5.08, "spin": "both", "filling": 0.0, "share_on_the_near_atoms": 0.39, "largest_shares": {"Ga57": 0.08, "Ga66": 0.07, "Ga86": 0.04, "Ga93": 0.04}}], "included_correction_for_periodic_images_eV": 0.09, "near_atoms_angstrom": {"Ga57": [-0.03, 0.34, -1.77], "Ga86": [-1.32, 0.71, 1.04], "Ga66": [0.01, -1.82, -0.24], "Ga93": [1.35, 0.72, 1.06], "N59": [-0.03, 2.43, -1.72], "N67": [-3.04, 0.03, 0.02], "N75": [3.05, 0.03, 0.06], "N91": [1.54, -2.52, 0.89], "N84": [-1.52, -2.54, 0.88], "Ga70": [0.0, 3.22, 0.06], "N43": [1.6, -0.06, -2.81], "N88": [-1.61, 2.66, 0.98], "N103": [-1.57, 0.03, 2.87], "N95": [1.6, 2.68, 1.0], "N104": [1.61, 0.03, 2.88], "N36": [-1.62, -0.06, -2.9], "N55": [0.05, -2.72, -2.01]}}, "change of HSE06's formation energy in a cell of twice the area, eV": -0.01, "higher_forms_without_the_electronic_search": {"r²SCAN": [{"eV_higher": 0.14, "net_spin_moment_mu_B": 0, "new_bonds_angstrom": {"Ga57–Ga86": 2.63, "Ga66–Ga93": 2.67}}, {"eV_higher": 0.32, "net_spin_moment_mu_B": 0, "new_bonds_angstrom": {"Ga57–Ga93": 2.68, "Ga66–Ga86": 2.68}}]}}], "to_add_to_HSE06's_formation_energies_eV": {"with N from GaN that is in equilibrium with the element Ga": -1.12}, "HSE06's levels beyond that range, without the electronic search, eV": {"−1/−2": 4.32}, "charges_tried_and_not_held": {"HSE06": {"+2": "the charge or a change of bonds went elsewhere in the stack"}, "r²SCAN": {"+3": "a hole lay in the stack's own filled states, wholly or in part", "+2": "the charge or a change of bonds went elsewhere in the stack", "−3": "an electron lay in the stack's own empty states, wholly or in part", "−4": "an electron lay in the stack's own empty states, wholly or in part"}}, "agreement_of_the_functionals": {"formation_energies_of_one_sign": "3 of 3"}, "run_times": ["r²SCAN relaxation in our DFT code (298 atoms): 88 s on 16 vCPUs (AMD EPYC).", "search of the defect's forms with the learned potential PET-MAD, 2 runs (297 atoms): 281 to 574 s each on 16 vCPUs (AMD EPYC, Intel Xeon).", "r²SCAN single point with a search for lower states in our DFT code (298 atoms): 146 s on 16 vCPUs (AMD EPYC).", "r²SCAN rough single points on the proposed forms in our DFT code, 8 runs (297 atoms): 79 to 189 s each on 16 vCPUs (AMD EPYC 9755, Intel Xeon 6975P-C).", "r²SCAN relaxation in our DFT code, 25 runs (297 atoms): 12 to 31 s each on one H100.", "relaxations with a learned potential, and not DFT, 6 runs (297 atoms): 6 to 13 s each on one shared H100.", "r²SCAN single point with a search for lower states in our DFT code, 3 runs (297 atoms): 13 to 17 s each on one H100.", "HSE06 relaxation in our DFT code (298 atoms): 22 s on one H200.", "HSE06 single point with a search for lower states in our DFT code (298 atoms): 43 s on one H200.", "HSE06 relaxation in our DFT code, 8 runs (297 to 595 atoms): 18 to 77 s each on one H100.", "HSE06 single point with a search for lower states in our DFT code, 7 runs (297 atoms): 42 to 59 s each on one H100.", "HISS single point with a search for lower states in our DFT code, 3 runs (297 atoms): 57 to 62 s each on one H100.", "HISS single point with a search for lower states in our DFT code (298 atoms): 59 s on one H200.", "TASK single point with a search for lower states in our DFT code, 3 runs (297 atoms): 13 to 19 s each on one H100.", "TASK single point with a search for lower states in our DFT code (298 atoms): 153 s on 16 vCPUs (AMD EPYC).", "HSE06 relaxation in our DFT code (596 atoms): 509 s on 60 vCPUs (AMD EPYC)."]}